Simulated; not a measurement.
{"formula": "Cu3FeS4", "space_group": "I-42m", "property": "magnetic ordering temperature, exchange couplings and magnons", "method": {"name": "r²SCAN linear response, with a classical Monte Carlo", "program": "The DFT code and UppASD 6.0.2"}, "notes": ["The spins are turned slightly, with all the electrons free to relax, and the energy is mapped on E = −Σ J e·e over pairs of unit vectors, so a positive J favours parallel spins.", "The Curie–Weiss temperature is much rougher than an ordering temperature, and can have the wrong sign where couplings compete.", "A coupling's neighbours are the number of such pairs that an atom of its first site has, on average.", "An element's sites are numbered as they come in the structure.", "The remaining notes are on the crystal's structure and ground state.", "Without a U, r²SCAN can turn an insulating sulfide or selenide with moments into a metal, as r²SCAN did GaV₄S₈ in our tests, though most such metals had no gap in HSE06 either.", "r²SCAN can give a metal moments that are too large, or that the real one lacks, and can choose the wrong order."], "values": {"curie_temperature_K": 607, "mean_field_temperature_K": 709, "curie_weiss_temperature_K": 709, "model_keeps_the_order": true, "magnon_bandwidth_meV": 153, "spin_wave_stiffness_meV_Å2": 966, "exchange_stiffness_pJ_per_m": 8.4, "mean_spins_with_what_they_induce_μB": {"Fe": 3.05}, "chief_couplings": [{"pair": "Fe–Fe", "distance_Å": 5.22, "neighbours": 4, "J_meV": 15.6}, {"pair": "Fe–Fe", "distance_Å": 6.36, "neighbours": 8, "J_meV": 9.8}, {"pair": "Fe–Fe", "distance_Å": 7.38, "neighbours": 4, "J_meV": 3.4}, {"pair": "Fe–Fe", "distance_Å": 9.74, "neighbours": 16, "J_meV": 1.3}]}, "structure": {"cell": {"a": 5.217, "c": 10.362}, "sites": [["Cu", "2a", 0, 0, 0], ["Cu", "4d", 0, 0.5, 0.25], ["Fe", "2b", 0, 0, 0.5], ["S", "8i", 0.2477, 0.2477, 0.3758]], "relaxed_in": "r²SCAN", "starting_structure": "a calculated one from the Materials Project"}, "ground_state": {"method": "r²SCAN", "program": "dft", "energy_above_hull_meV_per_atom": 5, "magnetic_order": "ferromagnetic"}, "notes_on_the_results": {"notes": ["In this calculation it is a metal. The moments on Cu1 (0.12 μB) and Cu2 (0.13 μB) count as induced, and not as spins. Induced moments are by Hirshfeld's partitioning.", "All of one atom's couplings add up to: Fe +183 meV. The model fades them out between 12 and 24 Å, and each sum is of the faded ones, though the chief couplings are given whole.", "In the model this order is stable against every small turn, so no spiral, canting or other order lies lower.", "The magnons are from linear spin-wave theory without anisotropy. Their stiffness is the geometric mean of three principal values that run from 880 to 1200 meV Å². The higher magnons would be broadened by the electrons' spin flips.", "The response is on a k-mesh of 600 points, with a smearing of 0.1 eV.", "A metal's distant couplings converge slowly. In our test on 142 metals of up to 16 atoms, by the force theorem, a k-mesh 1.5 times as fine, with the couplings faded out by 36 Å, changed the mean-field temperature by a median 1%. It changed those stiffnesses and magnon speeds that we would give as values by a median 3%, and one in ten by over 14%, and it reversed the order's stability against small turns in 9 of the metals."]}, "run_times": {"this_property": ["r²SCAN single point (8 atoms, 5×5×5 k-mesh, spin-polarised, light settings): 22 s on 4 vCPUs (AMD EPYC).", "r²SCAN single point with exchange couplings (8 atoms, 600 k-points, spin-polarised): 12 min on 4 vCPUs (Intel Xeon).", "UppASD, classical Heisenberg Monte Carlo temperature scan with the model's ground state and spin waves (1 spin and 204 couplings per cell, supercells of some thousands of spins): 3.9 min on 2 vCPUs (AMD EPYC).", "Together these used 58 vCPU-minutes."]}}